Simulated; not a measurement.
{"step": "CH3C* + O* → CH2C* + OH*", "face": "Ru(0001)", "about": "Part of a network of reactions for the thermal atomic layer deposition of Ru on itself. The slab was cut from the crystal at rev-vdW-DF2's lattice (a = 2.711, c = 4.276 Å), and is 6.4 Å thick, with its lowest 50% of atoms held. In rev-vdW-DF2's tests of this slab with Cl, CO and an adatom, a finer k-mesh than the energies' moved an energy of adsorption by up to 0.01 eV (0.5%), a wider cell (where the site was the same) by 0.01 eV (0.6%), and more held layers by 0.07 eV (3.3%), where the percentages are of those energies' mean size.", "method": "Plane-wave PAW DFT in our DFT code. rev-vdW-DF2 made the structures and vibrations, from starts that learned potentials proposed, and r²SCAN+rVV10, optB88-vdW and RPBE are single points on those structures. optB88-vdW is close kin to rev-vdW-DF2, so their agreement shows little, and RPBE has no dispersion, so it binds large fragments too weakly. A star marks what is adsorbed. Each fragment is alone in its cell on a clean face, where a film that grows is crowded and rough. Energies are electronic, with no zero-point energy unless they say so. The slab is Ru64, with its lowest 32 atoms held, in a cell of 1.02 nm² by 22.5 Å, with a dipole correction. Its k-mesh is 2×2 shifted for structures and 3×3 shifted for energies, which are extrapolated from a Gaussian smearing of 0.2 eV. Each energy had a search for lower electronic states. rev-vdW-DF2's also tested for a magnet, and the other methods have spin only where it found one. Wavenumbers are with the slab held still, so by the reduced mass the stretch of a bond to one of its atoms is too low, by up to about half where that atom is much the lighter. Reactants and products are each at their lowest found, and apart, from runs that aren't among those timed here. Atoms count as bonded within 1.22 times the sum of their covalent radii plus 0.1 Å, and hollows of different stacking aren't told apart.", "search": "The learned potential PET-MAD began 18 scans and 40 guesses with the bonds half made, and refined the lowest, which it also tried at 24 other places. Another learned potential climbed from 32 copies of the lowest tops. DFT tried 3 of the lowest paths, and a lower one may exist. Moves between sites and conformers are taken to be faster than the step. One calculator jumped between all these structures, which is the likely cause of any warning on its trajectory's energy.", "known_errors": ["Against 15 barriers of small molecules on Ru, Rh, Ir and NiAl, derived from measurements (three are those of functionals that match molecular beams, one of them RPBE), the mean absolute error was 0.41 eV (46% of the mean size) in rev-vdW-DF2, 0.50 (55%) in r²SCAN+rVV10, 0.35 (39%) in optB88-vdW and 0.16 (18%) in RPBE. On average rev-vdW-DF2 put the 7 from the gas 0.56 eV (77%) too low, the 5 splittings on the surface 0.29 eV (31%) too low and the 3 recombinations 0.28 eV (22%) too high. In rev-vdW-DF2, 29 differences between them of over 0.2 eV (0.87 on average) were 58% off, and 86% had the right sign. So rev-vdW-DF2 missed our pass mark (0.2 eV and 25%, with differences under 50% off and 85% right in sign). RPBE met it. Trends between faces are barely tested. No measured case had a halogen, a precursor or a large ligand, or was on Mo or a silicide.", "A random 162 steps were searched again on PET-MAD alone, about three times as hard and from another seed. In rev-vdW-DF2 its top was over 0.1 eV lower (about 14% of a typical barrier) in 24, and that much higher in 11. Only 10 of the lower ones were converged saddles that lead to the products, and those were at most 0.5 eV lower.", "As a test of the program alone, VASP made r²SCAN+rVV10 single points on the same structures for 1099 steps of smaller fragments without spin. Its barriers differed from our DFT code's by a mean 0.004 eV (0.6% of their mean size), and by at most 0.03."], "outcome": "The top is a saddle that was converged on DFT's forces, with a negative curvature along its mode. DFT relaxations from its two sides gave the structures before and after it. Those could stop at 0.05 eV/Å, so either may be a shelf and no true minimum.", "top_above_the_reactants_eV": {"rev-vdW-DF2": 1.58, "r²SCAN+rVV10": 1.68, "optB88-vdW": 1.67, "RPBE": 1.71, "range": "0.13 eV, 8% of their mean size (0.10 eV without RPBE)"}, "reaction_energy_eV": {"rev-vdW-DF2": 0.63, "r²SCAN+rVV10": 0.63, "optB88-vdW": 0.68, "RPBE": 0.75, "range": "0.12 eV, 18% of their mean size (0.05 eV without RPBE)", "signs": "agree"}, "rates": {"about": "By transition-state theory, at kT/h over the highest in free energy of the top and the two sides, with no tunnelling, diffusion or count of equivalent paths. Where two fragments meet, a constant is per site, and is to be multiplied by both coverages. The adsorbate's atoms vibrate harmonically on a rigid slab, with imaginary modes and those under 50 cm⁻¹ raised to that, which understates the entropy of what is loosely bound.", "°C": [200, 300, 400], "forward": {"rev-vdW-DF2_zero_point_change_to_the_top_eV": -0.15, "rev-vdW-DF2_prefactor_over_the_top_at_300_°C_per_s": "1.0e+12", "log10_rate_constant_per_s": {"rev-vdW-DF2": [-3.2, -0.6, 1.3], "r²SCAN+rVV10": [-4.3, -1.4, 0.6], "optB88-vdW": [-4.2, -1.3, 0.7], "RPBE": [-4.6, -1.7, 0.4], "range": [1.4, 1.1, 0.9], "range_without_RPBE": [1.1, 0.8, 0.7]}}, "backward": {"rev-vdW-DF2_zero_point_change_to_the_top_eV": -0.12, "rev-vdW-DF2_prefactor_over_the_top_at_300_°C_per_s": "3.2e+12", "log10_rate_constant_per_s": {"rev-vdW-DF2": [3.7, 5.3, 6.3], "r²SCAN+rVV10": [2.7, 4.4, 5.6], "optB88-vdW": [3.3, 4.9, 6.1], "RPBE": [3.6, 5.2, 6.3], "range": [1.0, 0.9, 0.7], "range_without_RPBE": [1.0, 0.9, 0.7]}}}, "in_rev-vdW-DF2": {"apart": {"CH3C*": "C to 3 Ru", "O*": "O to 3 Ru", "CH2C*": "C to 3 Ru; C to 1 Ru", "OH*": "O to 3 Ru"}, "along_the_path": {"before": {"eV_against_the_top_on_the_structures_mesh": -1.17, "parting_C2–H4_Å": 1.1, "forming_H4–O6_Å": 3.51, "bonded": "C to 3 Ru; O to 3 Ru"}, "top": {"eV_against_the_top_on_the_structures_mesh": 0.0, "parting_C2–H4_Å": 1.43, "forming_H4–O6_Å": 1.36, "bonded": "C to 3 Ru; C to 1 Ru; O to 2 Ru"}, "after": {"eV_against_the_top_on_the_structures_mesh": -0.93, "parting_C2–H4_Å": 3.61, "forming_H4–O6_Å": 0.97, "bonded": "C to 3 Ru; C to 1 Ru; O to 3 Ru"}}, "at_the_top": {"bonds_to_the_slab_Å": {"C1–Ru(s)": [2.0, 2.01, 2.04], "C2–Ru(s)": [2.34], "O6–Ru(s)": [2.02, 2.04]}, "own_bonds_Å": {"C1–C2": 1.45, "C2–H3": 1.1, "C2–H5": 1.1}, "bader_charge_e": -1.16, "bader_charges_e": {"C1": -0.52, "C2": -0.2, "H3": 0.08, "H4": 0.33, "H5": 0.05, "O6": -0.9}, "work_function_eV": {"clean": 5.3, "with_it": 5.06}, "d_band_centre_of_the_bonded_atoms_when_clean_eV": -1.46, "largest_move_of_a_slab_atom_Å": 0.12, "wavenumbers_cm-1": "1536i 173 209 297 369 407 445 480 531 598 835 973 1133 1174 1270 1385 2938 3034", "structure_Å": "C1 0.00 0.00 1.23; C2 -0.75 -0.67 2.28; H3 -0.14 -1.32 2.93; H4 -1.30 -1.92 1.85; H5 -1.47 -0.06 2.86; O6 -1.39 -3.24 1.56; Ru(s) -1.45 -0.81 0.05; Ru(s) 1.41 -0.83 0.06; Ru(s) -0.04 1.64 0.08; Ru(s) -2.74 -3.18 0.06; Ru(s) -0.03 -3.23 0.05"}}, "run_times": ["a search for a fragment's poses with the learned potential PET-MAD (69 atoms): 96 s on 16 vCPUs (AMD EPYC).", "a search for a step's saddles with the learned potential PET-MAD (70 atoms): 310 s on 16 vCPUs (AMD EPYC).", "rev-vdW-DF2 search for a saddle and its ends in our DFT code, with the learned potential PET-MAD choosing the steps, 2 runs (70 atoms): 368 to 592 s each on 16 vCPUs (AMD EPYC).", "rev-vdW-DF2 relaxation of a slab in our DFT code (64 atoms): 29 s on 16 vCPUs (AMD EPYC).", "rev-vdW-DF2 single point on a slab in our DFT code, with a search for lower electronic states, 3 runs (64 to 70 atoms): 16 to 345 s each on 16 vCPUs (AMD EPYC).", "r²SCAN+rVV10 single point on a slab in our DFT code, with a search for lower electronic states, 2 runs (64 to 70 atoms): 123 to 130 s each on 16 vCPUs (AMD EPYC).", "optB88-vdW single point on a slab in our DFT code, with a search for lower electronic states, 2 runs (64 to 70 atoms): 32 to 44 s each on 16 vCPUs (AMD EPYC).", "RPBE single point on a slab in our DFT code, with a search for lower electronic states, 2 runs (64 to 70 atoms): 24 to 33 s each on 16 vCPUs (AMD EPYC).", "searches for saddles and their ends with a learned potential, and not DFT (70 atoms): 12 s on one shared H100.", "rev-vdW-DF2 force constants of an adsorbate by finite differences in our DFT code (70 atoms): 419 s on 16 vCPUs (AMD EPYC)."]}